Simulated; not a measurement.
{"formula": "Ca3Ga3NbSi2O14", "space_group": "P321", "property": "Bader charges", "method": {"name": "r²SCAN, with Bader's analysis of the density", "program": "our DFT code", "known_error": "In our tests on over 100 crystals, our DFT code's and VASP's mean charges of an element differed by 0.01 e in the median, and by about 0.3 e at most, in perchlorates, where our DFT code's match a calculation with all the electrons."}, "notes": ["Sites are numbered by element in the order of the structure's list, and are given only where an element's atoms differ by 0.05 e or more.", "A Bader charge is not an oxidation state: in a salt it's usually smaller, and in an alloy it also counts how the atoms share the space.", "Our own script averages the atoms' charges, and gives any maximum of the density on a bond between two like atoms of a non-metal or metalloid to those atoms.", "The remaining notes are on the crystal's structure and ground state.", "In a wide-gap oxide of Ti, V, Nb, Ta, Mo or W, the gap in r²SCAN is typically 0 to 15% below the measured edge of absorption, by our tests."], "structure": {"cell": {"a": 8.097, "c": 4.98}, "sites": [["Ca", "3e", 0.4236, 0, 0], ["Ga", "3f", 0.7455, 0, 0.5], ["Nb", "1a", 0, 0, 0], ["Si", "2d", "1/3", "2/3", 0.4488], ["O", "2d", "1/3", "2/3", 0.7695], ["O", "6g", 0.0833, 0.225, 0.763], ["O", "6g", 0.1553, 0.6792, 0.3097]], "relaxed_in": "r²SCAN", "starting_structure": "a calculated one from the Materials Project"}, "values": {"mean_charges_e": {"Ca": 1.66, "Ga": 1.99, "Nb": 2.9, "Si": 3.3, "O": -1.46}, "charges_of_unlike_sites_e": {"O1": -1.64, "O2": -1.31, "O3": -1.56}, "mean_basin_volumes_Å3": {"Ca": 12.4, "Ga": 7.8, "Nb": 8.8, "Si": 2.9, "O": 14.8}}, "ground_state": {"method": "r²SCAN", "program": "our DFT code", "energy_above_hull_meV_per_atom": 10, "magnetic_order": "none"}, "run_times": {"this_property": ["Our DFT code, r²SCAN single point with Bader charges (23 atoms, 180 k-points): 45 s on 4 vCPUs (AMD EPYC)."]}}